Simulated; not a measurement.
{"formula": "SrCaAu2", "space_group": "Amm2", "property": "Bader charges", "method": {"name": "r²SCAN, with Bader's analysis of the density", "program": "our DFT code", "known_error": "In our tests on over 100 crystals, our DFT code's and VASP's mean charges of an element differed by 0.01 e in the median, and by about 0.3 e at most, in perchlorates, where our DFT code's match a calculation with all the electrons."}, "notes": ["A Bader charge is not an oxidation state: in a salt it's usually smaller, and in an alloy it also counts how the atoms share the space.", "Our own script averages the atoms' charges, and gives any maximum of the density on a bond between two like atoms of a non-metal or metalloid to those atoms.", "Electrons between the atoms, as in an electride, count as an atom's unless the density has a maximum there.", "The values leave out spin–orbit coupling."], "structure": {"cell": {"a": 4.658, "b": 4.155, "c": 11.317}, "sites": [["Sr", "2a", 0, 0, 0], ["Ca", "2b", 0.5, 0, 0.2782], ["Au", "2a", 0, 0, 0.721], ["Au", "2b", 0.5, 0, 0.5652]], "relaxed_in": "r²SCAN", "starting_structure": "a calculated one from the Alexandria database"}, "values": {"mean_charges_e": {"Sr": 1.36, "Ca": 1.4, "Au": -1.38}, "mean_basin_volumes_Å3": {"Sr": 20.0, "Ca": 15.7, "Au": 37.0}}, "ground_state": {"method": "r²SCAN", "program": "our DFT code", "energy_above_hull_meV_per_atom": 18, "magnetic_order": "none"}, "run_times": {"this_property": ["Our DFT code, r²SCAN single point with Bader charges (4 atoms, 1,944 k-points): 45 s on 4 vCPUs (AMD EPYC)."]}}